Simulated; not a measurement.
{"material": "amorphous SiZrO₄ on GaN", "family": "amorphous insulators on GaN and silicon carbide", "design": {"channel": "GaN", "host": "Zr", "guest": "Si", "share": 0.5, "nitrogen": 0}, "what": "one periodic stack of amorphous SiZrO₄ and GaN(0001), with two interfaces", "formula": "Ga120Zr19H18N120O85Si19", "method": "Quenched from the melt with the learned potential PET-MAD, and partly relaxed in r²SCAN with the channel's inner planes held. The barriers use this stack's line-up, HSE06 edges for the channel, and dielectric-dependent PBE0 edges for the vibrating glass. The channel is two mirrored halves, whose backs are capped with hydrogen and face each other across a gap.", "check_against_measurements": {"summary": "Barriers for holes were compared with 18 photoemission values from three groups, mostly of simple oxides on GaN. A change of insulator within one group's values was 0.63 eV off, against 1.03 eV for predicting no change, but among the metal oxides alone it was hardly better than predicting no change. Barriers for electrons failed the same check (1.6 eV off, no better than no change), and oxynitrides, the interface's own dipole and the other properties are unchecked.", "properties": {"barrier for holes": {"bar": "missed, with an error in a change of 0.63 eV, where 0.5 was allowed and predicting no change gives 1.03", "least_change_taken_as_resolved": "0.65 eV"}}, "failed": {"barrier for electrons": "an error in a change of 1.63 eV, against a bar of 0.50 and 1.60 for predicting no change"}}, "known_limit": "Against 12 measured cases on GaN and SiC, ten of this method's conduction edges were within about 0.8 eV, as often high as low. MgO's was about 3 eV too low, and that of an oxide of Al and Ti 1.5 eV too high. So a change in the barrier for electrons between insulators was no better than predicting none.", "caveats": ["By our own rule, a cell is partly crystallised if its cations' strongest Bragg peak is over half a perfect crystal's. Glassy ones have 0.15 to 0.4 of it, and some lie between.", "The hybrid's gaps of these glasses can miss those of real films by about 2 eV either way. Silica's is 9.9 eV against a measured 8.9 (Afanas'ev and Stesmans, 2000), and MgO's barriers on GaN are 2.3 eV for holes and 0.1 for electrons, against a measured 1.2 and 2.8 (Supardan and colleagues, 2019)."], "against_photoemission": "This very pair wasn't compared. In the check's SiO₂ on GaN, the barrier for holes is within 0.1 eV of the median of 2 series of measurements (whose values span 1.2 eV). In the check's ZrO₂ on GaN, the insulator's conduction edge over the channel's valence edge is 0.32 eV below one group's measured value, and the barrier for holes is 0.75 eV above one group's measured value. This design may miss by another amount.", "quench_ps": 13.8, "partly_crystallised": false, "strongest_bragg_peak_of_the_cations": 0.181, "barriers_ev": {"electrons": 2.401, "holes": 1.752}, "r2scan_gap_at_one_k_point_ev": 2.331, "largest_force_left_ev_angstrom": 0.073, "structure_from_learned_potential": {"lattice_angstrom": [[9.567, 5.524, 0.0], [-9.567, 5.524, 0.0], [0.0, 0.0, 45.901]], "sites_fractional": [["Ga", 0.0025, 0.4983, 0.6108], ["Ga", 0.1667, 0.8339, 0.6132], ["Ga", 0.003, 0.9992, 0.609], ["Ga", 0.1631, 0.329, 0.61], ["Ga", 0.3334, 0.6704, 0.6099], ["Ga", 0.3375, 0.1577, 0.6119], ["Ga", 0.4908, 0.4998, 0.6113], ["Ga", 0.6714, 0.8346, 0.611], ["Ga", 0.5045, 0.9956, 0.6121], ["Ga", 0.6664, 0.3282, 0.6114], ["Ga", 0.8321, 0.6625, 0.6095], ["Ga", 0.8314, 0.162, 0.611], ["N", 0.1664, 0.6691, 0.5973], ["N", 0.3346, 0.9901, 0.5967], ["N", 0.1736, 0.1662, 0.5975], ["N", 0.328, 0.5, 0.5964], ["N", 0.5035, 0.8284, 0.5964], ["N", 0.4988, 0.3339, 0.5992], ["N", 0.6645, 0.6626, 0.5978], ["N", 0.8346, 0.9972, 0.5955], ["N", 0.6653, 0.162, 0.5969], ["N", 0.8334, 0.4963, 0.5973], ["N", 0.0006, 0.8291, 0.5974], ["N", 0.9967, 0.3303, 0.597], ["Ga", 0.1668, 0.6678, 0.5548], ["Ga", 0.3334, 0.9978, 0.5548], ["Ga", 0.1683, 0.1669, 0.5547], ["Ga", 0.3328, 0.5005, 0.5543], ["Ga", 0.5007, 0.833, 0.5544], ["Ga", 0.4998, 0.3334, 0.5555], ["Ga", 0.6661, 0.6666, 0.5548], ["Ga", 0.833, 0.9996, 0.554], ["Ga", 0.6663, 0.1654, 0.5548], ["Ga", 0.8333, 0.499, 0.5547], ["Ga", 0.0009, 0.8328, 0.5546], ["Ga", 0.9991, 0.3328, 0.5546], ["N", 0.0, 0.5, 0.5407], ["N", 0.1667, 0.8333, 0.5407], ["N", 0.0, 0.0, 0.5407], ["N", 0.1667, 0.3333, 0.5407], ["N", 0.3333, 0.6667, 0.5407], ["N", 0.3333, 0.1667, 0.5407], ["N", 0.5, 0.5, 0.5407], ["N", 0.6667, 0.8333, 0.5407], ["N", 0.5, 0.0, 0.5407], ["N", 0.6667, 0.3333, 0.5407], ["N", 0.8333, 0.6667, 0.5407], ["N", 0.8333, 0.1667, 0.5407], ["Ga", 0.0, 0.5, 0.4981], ["Ga", 0.1667, 0.8333, 0.4981], ["Ga", 0.0, 0.0, 0.4981], ["Ga", 0.1667, 0.3333, 0.4981], ["Ga", 0.3333, 0.6667, 0.4981], ["Ga", 0.3333, 0.1667, 0.4981], ["Ga", 0.5, 0.5, 0.4981], ["Ga", 0.6667, 0.8333, 0.4981], ["Ga", 0.5, 0.0, 0.4981], ["Ga", 0.6667, 0.3333, 0.4981], ["Ga", 0.8333, 0.6667, 0.4981], ["Ga", 0.8333, 0.1667, 0.4981], ["N", 0.1667, 0.6667, 0.4842], ["N", 0.3333, 1.0, 0.4842], ["N", 0.1667, 0.1667, 0.4842], ["N", 0.3333, 0.5, 0.4842], ["N", 0.5, 0.8333, 0.4842], ["N", 0.5, 0.3333, 0.4842], ["N", 0.6667, 0.6667, 0.4842], ["N", 0.8333, 1.0, 0.4842], ["N", 0.6667, 0.1667, 0.4842], ["N", 0.8333, 0.5, 0.4842], ["N", 0.0, 0.8333, 0.4842], ["N", 1.0, 0.3333, 0.4842], ["Ga", 0.1667, 0.6667, 0.4415], ["Ga", 0.3333, 1.0, 0.4415], ["Ga", 0.1667, 0.1667, 0.4415], ["Ga", 0.3333, 0.5, 0.4415], ["Ga", 0.5, 0.8333, 0.4415], ["Ga", 0.5, 0.3333, 0.4415], ["Ga", 0.6667, 0.6667, 0.4415], ["Ga", 0.8333, 1.0, 0.4415], ["Ga", 0.6667, 0.1667, 0.4415], ["Ga", 0.8333, 0.5, 0.4415], ["Ga", 0.0, 0.8333, 0.4415], ["Ga", 1.0, 0.3333, 0.4415], ["N", 0.0, 0.5, 0.4276], ["N", 0.1667, 0.8333, 0.4276], ["N", 0.0, 0.0, 0.4276], ["N", 0.1667, 0.3333, 0.4276], ["N", 0.3333, 0.6667, 0.4276], ["N", 0.3333, 0.1667, 0.4276], ["N", 0.5, 0.5, 0.4276], ["N", 0.6667, 0.8333, 0.4276], ["N", 0.5, 0.0, 0.4276], ["N", 0.6667, 0.3333, 0.4276], ["N", 0.8333, 0.6667, 0.4276], ["N", 0.8333, 0.1667, 0.4276], ["Ga", 0.0, 0.5, 0.3849], ["Ga", 0.1667, 0.8333, 0.3849], ["Ga", 0.0, 0.0, 0.3849], ["Ga", 0.1667, 0.3333, 0.3849], ["Ga", 0.3333, 0.6667, 0.3849], ["Ga", 0.3333, 0.1667, 0.3849], ["Ga", 0.5, 0.5, 0.3849], ["Ga", 0.6667, 0.8333, 0.3849], ["Ga", 0.5, 0.0, 0.3849], ["Ga", 0.6667, 0.3333, 0.3849], ["Ga", 0.8333, 0.6667, 0.3849], ["Ga", 0.8333, 0.1667, 0.3849], ["N", 0.1667, 0.6667, 0.371], ["N", 0.3333, 1.0, 0.371], ["N", 0.1667, 0.1667, 0.371], ["N", 0.3333, 0.5, 0.371], ["N", 0.5, 0.8333, 0.371], ["N", 0.5, 0.3333, 0.371], ["N", 0.6667, 0.6667, 0.371], ["N", 0.8333, 1.0, 0.371], ["N", 0.6667, 0.1667, 0.371], ["N", 0.8333, 0.5, 0.371], ["N", 0.0, 0.8333, 0.371], ["N", 1.0, 0.3333, 0.371], ["H", 0.3333, 1.0, 0.3488], ["H", 0.1667, 0.1667, 0.3488], ["H", 0.3333, 0.5, 0.3488], ["H", 0.5, 0.8333, 0.3488], ["H", 0.6667, 0.6667, 0.3488], ["H", 0.6667, 0.1667, 0.3488], ["H", 0.8333, 0.5, 0.3488], ["H", 0.0, 0.8333, 0.3488], ["H", 1.0, 0.3333, 0.3488], ["Ga", 0.0013, 0.504, 0.9986], ["Ga", 0.1692, 0.8364, 0.0021], ["Ga", 0.0017, 0.0018, 0.9998], ["Ga", 0.169, 0.3375, 0.0019], ["Ga", 0.3345, 0.671, 0.0019], ["Ga", 0.3347, 0.1715, 0.0002], ["Ga", 0.5035, 0.504, 0.0041], ["Ga", 0.6688, 0.8363, 0.9987], ["Ga", 0.4984, 1.0, 0.9988], ["Ga", 0.6668, 0.3365, 0.0016], ["Ga", 0.8416, 0.669, 0.9983], ["Ga", 0.8293, 0.164, 0.9978], ["N", 0.1671, 0.6667, 0.015], ["N", 0.3385, 0.0083, 0.0142], ["N", 0.1685, 0.1705, 0.0142], ["N", 0.3349, 0.5034, 0.0155], ["N", 0.5019, 0.8363, 0.0142], ["N", 0.4988, 0.3355, 0.0158], ["N", 0.6735, 0.6715, 0.0127], ["N", 0.8354, 0.0018, 0.0137], ["N", 0.665, 0.1674, 0.0134], ["N", 0.8351, 0.5013, 0.0143], ["N", 0.0025, 0.8374, 0.0144], ["N", 0.9979, 0.3331, 0.012], ["Ga", 0.1663, 0.6661, 0.0569], ["Ga", 0.335, 0.0017, 0.0565], ["Ga", 0.1671, 0.1667, 0.0566], ["Ga", 0.3332, 0.5005, 0.0576], ["Ga", 0.5008, 0.8343, 0.0564], ["Ga", 0.4996, 0.3327, 0.0575], ["Ga", 0.6692, 0.6688, 0.0561], ["Ga", 0.8338, 0.0006, 0.0559], ["Ga", 0.6664, 0.1662, 0.056], ["Ga", 0.834, 0.5007, 0.0563], ["Ga", 0.0001, 0.8339, 0.0565], ["Ga", 0.9985, 0.333, 0.0557], ["N", 0.0, 0.5, 0.0705], ["N", 0.1667, 0.8333, 0.0705], ["N", 0.0, 0.0, 0.0705], ["N", 0.1667, 0.3333, 0.0705], ["N", 0.3333, 0.6667, 0.0705], ["N", 0.3333, 0.1667, 0.0705], ["N", 0.5, 0.5, 0.0705], ["N", 0.6667, 0.8333, 0.0705], ["N", 0.5, 0.0, 0.0705], ["N", 0.6667, 0.3333, 0.0705], ["N", 0.8333, 0.6667, 0.0705], ["N", 0.8333, 0.1667, 0.0705], ["Ga", 0.0, 0.5, 0.1132], ["Ga", 0.1667, 0.8333, 0.1132], ["Ga", 0.0, 0.0, 0.1132], ["Ga", 0.1667, 0.3333, 0.1132], ["Ga", 0.3333, 0.6667, 0.1132], ["Ga", 0.3333, 0.1667, 0.1132], ["Ga", 0.5, 0.5, 0.1132], ["Ga", 0.6667, 0.8333, 0.1132], ["Ga", 0.5, 0.0, 0.1132], ["Ga", 0.6667, 0.3333, 0.1132], ["Ga", 0.8333, 0.6667, 0.1132], ["Ga", 0.8333, 0.1667, 0.1132], ["N", 0.1667, 0.6667, 0.1271], ["N", 0.3333, 1.0, 0.1271], ["N", 0.1667, 0.1667, 0.1271], ["N", 0.3333, 0.5, 0.1271], ["N", 0.5, 0.8333, 0.1271], ["N", 0.5, 0.3333, 0.1271], ["N", 0.6667, 0.6667, 0.1271], ["N", 0.8333, 1.0, 0.1271], ["N", 0.6667, 0.1667, 0.1271], ["N", 0.8333, 0.5, 0.1271], ["N", 0.0, 0.8333, 0.1271], ["N", 1.0, 0.3333, 0.1271], ["Ga", 0.1667, 0.6667, 0.1697], ["Ga", 0.3333, 1.0, 0.1697], ["Ga", 0.1667, 0.1667, 0.1697], ["Ga", 0.3333, 0.5, 0.1697], ["Ga", 0.5, 0.8333, 0.1697], ["Ga", 0.5, 0.3333, 0.1697], ["Ga", 0.6667, 0.6667, 0.1697], ["Ga", 0.8333, 1.0, 0.1697], ["Ga", 0.6667, 0.1667, 0.1697], ["Ga", 0.8333, 0.5, 0.1697], ["Ga", 0.0, 0.8333, 0.1697], ["Ga", 1.0, 0.3333, 0.1697], ["N", 0.0, 0.5, 0.1837], ["N", 0.1667, 0.8333, 0.1837], ["N", 0.0, 0.0, 0.1837], ["N", 0.1667, 0.3333, 0.1837], ["N", 0.3333, 0.6667, 0.1837], ["N", 0.3333, 0.1667, 0.1837], ["N", 0.5, 0.5, 0.1837], ["N", 0.6667, 0.8333, 0.1837], ["N", 0.5, 0.0, 0.1837], ["N", 0.6667, 0.3333, 0.1837], ["N", 0.8333, 0.6667, 0.1837], ["N", 0.8333, 0.1667, 0.1837], ["Ga", 0.0, 0.5, 0.2263], ["Ga", 0.1667, 0.8333, 0.2263], ["Ga", 0.0, 0.0, 0.2263], ["Ga", 0.1667, 0.3333, 0.2263], ["Ga", 0.3333, 0.6667, 0.2263], ["Ga", 0.3333, 0.1667, 0.2263], ["Ga", 0.5, 0.5, 0.2263], ["Ga", 0.6667, 0.8333, 0.2263], ["Ga", 0.5, 0.0, 0.2263], ["Ga", 0.6667, 0.3333, 0.2263], ["Ga", 0.8333, 0.6667, 0.2263], ["Ga", 0.8333, 0.1667, 0.2263], ["N", 0.1667, 0.6667, 0.2403], ["N", 0.3333, 1.0, 0.2403], ["N", 0.1667, 0.1667, 0.2403], ["N", 0.3333, 0.5, 0.2403], ["N", 0.5, 0.8333, 0.2403], ["N", 0.5, 0.3333, 0.2403], ["N", 0.6667, 0.6667, 0.2403], ["N", 0.8333, 1.0, 0.2403], ["N", 0.6667, 0.1667, 0.2403], ["N", 0.8333, 0.5, 0.2403], ["N", 0.0, 0.8333, 0.2403], ["N", 1.0, 0.3333, 0.2403], ["H", 0.3333, 1.0, 0.2625], ["H", 0.1667, 0.1667, 0.2625], ["H", 0.3333, 0.5, 0.2625], ["H", 0.5, 0.8333, 0.2625], ["H", 0.6667, 0.6667, 0.2625], ["H", 0.6667, 0.1667, 0.2625], ["H", 0.8333, 0.5, 0.2625], ["H", 0.0, 0.8333, 0.2625], ["H", 1.0, 0.3333, 0.2625], ["Zr", 0.28, 0.5091, 0.6741], ["O", 0.3237, 0.5423, 0.8609], ["O", 0.3573, 0.5103, 0.9149], ["O", 0.6363, 0.99, 0.7102], ["Zr", 0.4176, 0.2834, 0.7178], ["O", 0.0985, 0.8944, 0.8698], ["O", 0.2902, 0.9426, 0.7979], ["O", 0.0081, 0.1954, 0.9101], ["O", 0.8876, 0.6838, 0.96], ["O", 0.9068, 0.8474, 0.8144], ["O", 0.2074, 0.3681, 0.9602], ["Si", 0.6704, 0.3456, 0.6814], ["O", 0.3942, 0.1327, 0.7521], ["O", 0.0581, 0.7156, 0.829], ["Zr", 0.4757, 0.9246, 0.8153], ["O", 0.7578, 0.3036, 0.8787], ["Si", 0.0553, 0.7299, 0.7476], ["O", 0.8803, 0.0127, 0.6959], ["Si", 0.4437, 0.8366, 0.6717], ["O", 0.327, 0.7242, 0.9007], ["O", 0.5315, 0.3383, 0.8547], ["O", 0.3652, 0.2772, 0.8085], ["O", 0.321, 0.0813, 0.8488], ["Si", 0.4456, 0.223, 0.8309], ["O", 0.641, 0.444, 0.7972], ["Si", 0.5021, 0.3509, 0.9488], ["O", 0.5438, 0.9504, 0.6486], ["O", 0.3255, 0.3985, 0.7052], ["O", 0.1813, 0.4434, 0.8128], ["O", 0.3512, 0.2153, 0.9589], ["Zr", 0.9721, 0.4223, 0.7376], ["O", 0.9377, 0.1021, 0.788], ["Si", 0.3288, 0.5726, 0.8266], ["O", 0.4732, 0.5516, 0.6502], ["O", 0.4794, 0.4887, 0.9618], ["Zr", 0.7237, 0.3276, 0.7884], ["O", 0.1843, 0.8874, 0.7447], ["O", 0.2753, 0.0911, 0.6985], ["O", 0.3323, 0.0018, 0.9041], ["Zr", 0.9883, 0.1179, 0.8702], ["O", 0.7272, 0.8428, 0.6518], ["O", 0.0914, 0.6372, 0.7697], ["O", 0.5397, 0.1601, 0.8155], ["Si", 0.66, 0.9885, 0.9461], ["O", 0.5721, 0.2227, 0.7049], ["O", 0.3073, 0.3216, 0.7556], ["Zr", 0.0589, 0.5484, 0.8102], ["O", 0.8586, 0.5322, 0.9128], ["O", 0.0997, 0.1169, 0.8342], ["O", 0.3263, 0.699, 0.6518], ["Si", 0.2582, 0.4322, 0.7365], ["O", 0.4629, 0.5829, 0.8115], ["Si", 0.3481, 0.5145, 0.9496], ["O", 0.5071, 0.9742, 0.9576], ["O", 0.6189, 0.8908, 0.7982], ["Zr", 0.9937, 0.6696, 0.8759], ["O", 0.8419, 0.1263, 0.6492], ["Zr", 0.1352, 0.2283, 0.7933], ["Zr", 0.9745, 0.6319, 0.6756], ["Si", 0.2448, 0.0333, 0.881], ["O", 0.0902, 0.7294, 0.9181], ["O", 0.5735, 0.4518, 0.7407], ["O", 0.6515, 0.1542, 0.7632], ["O", 0.0097, 0.5271, 0.9594], ["Zr", 0.3124, 0.8499, 0.9304], ["O", 0.6694, 0.6796, 0.7653], ["Zr", 0.4893, 0.4663, 0.782], ["O", 0.8212, 0.6463, 0.6513], ["O", 0.1536, 0.8507, 0.6565], ["O", 0.8287, 0.445, 0.6935], ["O", 0.1706, 0.3601, 0.649], ["Si", 0.2597, 0.009, 0.7689], ["O", 0.0277, 0.5095, 0.863], ["Si", 0.8877, 0.355, 0.8573], ["O", 0.1461, 0.0471, 0.7816], ["Zr", 0.103, 0.9241, 0.8232], ["O", 0.1151, 0.3579, 0.7562], ["O", 0.55, 0.9352, 0.8548], ["O", 0.5754, 0.4232, 0.6814], ["O", 0.3937, 0.5784, 0.7493], ["O", 0.4449, 0.8656, 0.7535], ["Si", 0.3916, 0.6307, 0.8901], ["O", 0.001, 0.0027, 0.6484], ["Si", 0.8664, 0.0039, 0.661], ["O", 0.4819, 0.7369, 0.694], ["O", 0.8485, 0.4013, 0.8261], ["Si", 0.7464, 0.598, 0.745], ["O", 0.3498, 0.6511, 0.9618], ["O", 0.8737, 0.2217, 0.7242], ["O", 0.6357, 0.3575, 0.9634], ["Si", 0.801, 0.056, 0.7197], ["O", 0.7856, 0.1327, 0.959], ["Zr", 0.1433, 0.183, 0.9346], ["O", 0.683, 0.2988, 0.6494], ["O", 0.0347, 0.0367, 0.9608], ["Si", 0.2853, 0.9949, 0.6732], ["Si", 0.6379, 0.903, 0.8798], ["O", 0.1733, 0.4936, 0.7126], ["O", 0.5583, 0.7338, 0.885], ["Zr", 0.7999, 0.8979, 0.7882], ["Zr", 0.6574, 0.6411, 0.6733], ["O", 0.3138, 0.7112, 0.8195], ["O", 0.8023, 0.4768, 0.7507], ["O", 0.3714, 0.1071, 0.6479], ["O", 0.6663, 0.8556, 0.9593], ["O", 0.6391, 0.9772, 0.9108], ["O", 0.0488, 0.6543, 0.7164], ["O", 0.2192, 0.8534, 0.9649], ["O", 0.9391, 0.2452, 0.8513], ["O", 0.7661, 0.9373, 0.7452], ["O", 0.913, 0.7333, 0.7541], ["O", 0.3698, 0.9164, 0.6891], ["Zr", 0.676, 0.4276, 0.8855], ["Zr", 0.5204, 0.055, 0.7332], ["O", 0.1892, 0.1328, 0.8938], ["O", 0.8031, 0.6075, 0.8654], ["O", 0.9294, 0.3825, 0.7799], ["O", 0.7968, 0.955, 0.8697], ["Zr", 0.5457, 0.7773, 0.7396], ["Si", 0.9598, 0.6166, 0.9401], ["O", 0.5202, 0.3719, 0.9148], ["O", 0.0355, 0.5391, 0.6501], ["O", 0.7458, 0.6639, 0.7113]]}, "structure_after_r2scan": {"lattice_angstrom": [[9.567, 5.524, 0.0], [-9.567, 5.524, 0.0], [0.0, 0.0, 45.901]], "sites_fractional": [["Ga", 0.003, 0.4972, 0.6107], ["Ga", 0.1673, 0.8341, 0.6128], ["Ga", 0.0029, 0.9986, 0.6096], ["Ga", 0.1633, 0.3278, 0.61], ["Ga", 0.3336, 0.6705, 0.6095], ["Ga", 0.3377, 0.1573, 0.6118], ["Ga", 0.4902, 0.4991, 0.6111], ["Ga", 0.6718, 0.8349, 0.611], ["Ga", 0.5046, 0.9954, 0.6118], ["Ga", 0.6667, 0.3277, 0.6116], ["Ga", 0.8324, 0.6624, 0.6103], ["Ga", 0.8318, 0.1616, 0.6115], ["N", 0.1661, 0.6687, 0.5971], ["N", 0.3351, 0.9903, 0.5965], ["N", 0.1735, 0.1649, 0.5975], ["N", 0.3275, 0.4997, 0.5963], ["N", 0.504, 0.8284, 0.5962], ["N", 0.4993, 0.3334, 0.5992], ["N", 0.665, 0.6625, 0.5981], ["N", 0.8351, 0.9972, 0.5956], ["N", 0.6661, 0.162, 0.597], ["N", 0.8341, 0.4966, 0.5976], ["N", 0.0003, 0.8287, 0.5976], ["N", 0.997, 0.3293, 0.597], ["Ga", 0.1666, 0.6678, 0.5547], ["Ga", 0.3335, 0.9979, 0.5546], ["Ga", 0.1681, 0.1667, 0.5548], ["Ga", 0.3326, 0.5003, 0.5542], ["Ga", 0.5009, 0.8331, 0.5543], ["Ga", 0.4999, 0.3333, 0.5555], ["Ga", 0.6664, 0.6666, 0.555], ["Ga", 0.8331, 0.9998, 0.5542], ["Ga", 0.6665, 0.1655, 0.5549], ["Ga", 0.8335, 0.4993, 0.5549], ["Ga", 0.0006, 0.8327, 0.5548], ["Ga", 0.999, 0.3325, 0.5547], ["N", 0.0, 0.5, 0.5407], ["N", 0.1667, 0.8333, 0.5407], ["N", 0.0, 0.0, 0.5407], ["N", 0.1667, 0.3333, 0.5407], ["N", 0.3333, 0.6667, 0.5407], ["N", 0.3333, 0.1667, 0.5407], ["N", 0.5, 0.5, 0.5407], ["N", 0.6667, 0.8333, 0.5407], ["N", 0.5, 0.0, 0.5407], ["N", 0.6667, 0.3333, 0.5407], ["N", 0.8333, 0.6667, 0.5407], ["N", 0.8333, 0.1667, 0.5407], ["Ga", 0.0, 0.5, 0.4981], ["Ga", 0.1667, 0.8333, 0.4981], ["Ga", 0.0, 0.0, 0.4981], ["Ga", 0.1667, 0.3333, 0.4981], ["Ga", 0.3333, 0.6667, 0.4981], ["Ga", 0.3333, 0.1667, 0.4981], ["Ga", 0.5, 0.5, 0.4981], ["Ga", 0.6667, 0.8333, 0.4981], ["Ga", 0.5, 0.0, 0.4981], ["Ga", 0.6667, 0.3333, 0.4981], ["Ga", 0.8333, 0.6667, 0.4981], ["Ga", 0.8333, 0.1667, 0.4981], ["N", 0.1667, 0.6667, 0.4842], ["N", 0.3333, 1.0, 0.4842], ["N", 0.1667, 0.1667, 0.4842], ["N", 0.3333, 0.5, 0.4842], ["N", 0.5, 0.8333, 0.4842], ["N", 0.5, 0.3333, 0.4842], ["N", 0.6667, 0.6667, 0.4842], ["N", 0.8333, 1.0, 0.4842], ["N", 0.6667, 0.1667, 0.4842], ["N", 0.8333, 0.5, 0.4842], ["N", 0.0, 0.8333, 0.4842], ["N", 1.0, 0.3333, 0.4842], ["Ga", 0.1667, 0.6667, 0.4415], ["Ga", 0.3333, 1.0, 0.4415], ["Ga", 0.1667, 0.1667, 0.4415], ["Ga", 0.3333, 0.5, 0.4415], ["Ga", 0.5, 0.8333, 0.4415], ["Ga", 0.5, 0.3333, 0.4415], ["Ga", 0.6667, 0.6667, 0.4415], ["Ga", 0.8333, 1.0, 0.4415], ["Ga", 0.6667, 0.1667, 0.4415], ["Ga", 0.8333, 0.5, 0.4415], ["Ga", 0.0, 0.8333, 0.4415], ["Ga", 1.0, 0.3333, 0.4415], ["N", 0.0, 0.5, 0.4276], ["N", 0.1667, 0.8333, 0.4276], ["N", 0.0, 0.0, 0.4276], ["N", 0.1667, 0.3333, 0.4276], ["N", 0.3333, 0.6667, 0.4276], ["N", 0.3333, 0.1667, 0.4276], ["N", 0.5, 0.5, 0.4276], ["N", 0.6667, 0.8333, 0.4276], ["N", 0.5, 0.0, 0.4276], ["N", 0.6667, 0.3333, 0.4276], ["N", 0.8333, 0.6667, 0.4276], ["N", 0.8333, 0.1667, 0.4276], ["Ga", 0.0, 0.5, 0.3849], ["Ga", 0.1667, 0.8333, 0.3849], ["Ga", 0.0, 0.0, 0.3849], ["Ga", 0.1667, 0.3333, 0.3849], ["Ga", 0.3333, 0.6667, 0.3849], ["Ga", 0.3333, 0.1667, 0.3849], ["Ga", 0.5, 0.5, 0.3849], ["Ga", 0.6667, 0.8333, 0.3849], ["Ga", 0.5, 0.0, 0.3849], ["Ga", 0.6667, 0.3333, 0.3849], ["Ga", 0.8333, 0.6667, 0.3849], ["Ga", 0.8333, 0.1667, 0.3849], ["N", 0.1667, 0.6667, 0.371], ["N", 0.3333, 1.0, 0.371], ["N", 0.1667, 0.1667, 0.371], ["N", 0.3333, 0.5, 0.371], ["N", 0.5, 0.8333, 0.371], ["N", 0.5, 0.3333, 0.371], ["N", 0.6667, 0.6667, 0.371], ["N", 0.8333, 1.0, 0.371], ["N", 0.6667, 0.1667, 0.371], ["N", 0.8333, 0.5, 0.371], ["N", 0.0, 0.8333, 0.371], ["N", 1.0, 0.3333, 0.371], ["H", 0.3333, 1.0, 0.3488], ["H", 0.1667, 0.1667, 0.3488], ["H", 0.3333, 0.5, 0.3488], ["H", 0.5, 0.8333, 0.3488], ["H", 0.6667, 0.6667, 0.3488], ["H", 0.6667, 0.1667, 0.3488], ["H", 0.8333, 0.5, 0.3488], ["H", 0.0, 0.8333, 0.3488], ["H", 1.0, 0.3333, 0.3488], ["Ga", 0.9991, 0.5048, 0.9983], ["Ga", 0.1674, 0.8367, 0.0022], ["Ga", 0.0002, 0.0025, 0.9998], ["Ga", 0.167, 0.3376, 0.002], ["Ga", 0.3334, 0.6717, 0.002], ["Ga", 0.333, 0.172, 0.0002], ["Ga", 0.5016, 0.5045, 0.0042], ["Ga", 0.6672, 0.8373, 0.9989], ["Ga", 0.4966, 0.0003, 0.999], ["Ga", 0.6648, 0.3373, 0.0014], ["Ga", 0.8397, 0.6698, 0.9984], ["Ga", 0.8268, 0.1642, 0.9979], ["N", 0.1655, 0.6669, 0.0148], ["N", 0.3369, 0.0086, 0.0142], ["N", 0.1674, 0.1711, 0.0142], ["N", 0.3334, 0.5037, 0.0155], ["N", 0.5005, 0.837, 0.0144], ["N", 0.4971, 0.3362, 0.0158], ["N", 0.6717, 0.672, 0.0127], ["N", 0.8341, 0.0026, 0.0137], ["N", 0.6631, 0.1683, 0.0134], ["N", 0.8334, 0.502, 0.0142], ["N", 0.001, 0.838, 0.0143], ["N", 0.9962, 0.3339, 0.0118], ["Ga", 0.166, 0.666, 0.0568], ["Ga", 0.3349, 0.0017, 0.0565], ["Ga", 0.1669, 0.1667, 0.0566], ["Ga", 0.333, 0.5005, 0.0576], ["Ga", 0.5006, 0.8344, 0.0565], ["Ga", 0.4994, 0.3327, 0.0575], ["Ga", 0.6691, 0.6689, 0.0561], ["Ga", 0.8336, 0.0006, 0.056], ["Ga", 0.666, 0.1664, 0.056], ["Ga", 0.8338, 0.5007, 0.0563], ["Ga", 0.9998, 0.834, 0.0565], ["Ga", 0.9982, 0.3332, 0.0556], ["N", 0.0, 0.5, 0.0705], ["N", 0.1667, 0.8333, 0.0705], ["N", 0.0, 0.0, 0.0705], ["N", 0.1667, 0.3333, 0.0705], ["N", 0.3333, 0.6667, 0.0705], ["N", 0.3333, 0.1667, 0.0705], ["N", 0.5, 0.5, 0.0705], ["N", 0.6667, 0.8333, 0.0705], ["N", 0.5, 0.0, 0.0705], ["N", 0.6667, 0.3333, 0.0705], ["N", 0.8333, 0.6667, 0.0705], ["N", 0.8333, 0.1667, 0.0705], ["Ga", 0.0, 0.5, 0.1132], ["Ga", 0.1667, 0.8333, 0.1132], ["Ga", 0.0, 0.0, 0.1132], ["Ga", 0.1667, 0.3333, 0.1132], ["Ga", 0.3333, 0.6667, 0.1132], ["Ga", 0.3333, 0.1667, 0.1132], ["Ga", 0.5, 0.5, 0.1132], ["Ga", 0.6667, 0.8333, 0.1132], ["Ga", 0.5, 0.0, 0.1132], ["Ga", 0.6667, 0.3333, 0.1132], ["Ga", 0.8333, 0.6667, 0.1132], ["Ga", 0.8333, 0.1667, 0.1132], ["N", 0.1667, 0.6667, 0.1271], ["N", 0.3333, 1.0, 0.1271], ["N", 0.1667, 0.1667, 0.1271], ["N", 0.3333, 0.5, 0.1271], ["N", 0.5, 0.8333, 0.1271], ["N", 0.5, 0.3333, 0.1271], ["N", 0.6667, 0.6667, 0.1271], ["N", 0.8333, 1.0, 0.1271], ["N", 0.6667, 0.1667, 0.1271], ["N", 0.8333, 0.5, 0.1271], ["N", 0.0, 0.8333, 0.1271], ["N", 1.0, 0.3333, 0.1271], ["Ga", 0.1667, 0.6667, 0.1697], ["Ga", 0.3333, 1.0, 0.1697], ["Ga", 0.1667, 0.1667, 0.1697], ["Ga", 0.3333, 0.5, 0.1697], ["Ga", 0.5, 0.8333, 0.1697], ["Ga", 0.5, 0.3333, 0.1697], ["Ga", 0.6667, 0.6667, 0.1697], ["Ga", 0.8333, 1.0, 0.1697], ["Ga", 0.6667, 0.1667, 0.1697], ["Ga", 0.8333, 0.5, 0.1697], ["Ga", 0.0, 0.8333, 0.1697], ["Ga", 1.0, 0.3333, 0.1697], ["N", 0.0, 0.5, 0.1837], ["N", 0.1667, 0.8333, 0.1837], ["N", 0.0, 0.0, 0.1837], ["N", 0.1667, 0.3333, 0.1837], ["N", 0.3333, 0.6667, 0.1837], ["N", 0.3333, 0.1667, 0.1837], ["N", 0.5, 0.5, 0.1837], ["N", 0.6667, 0.8333, 0.1837], ["N", 0.5, 0.0, 0.1837], ["N", 0.6667, 0.3333, 0.1837], ["N", 0.8333, 0.6667, 0.1837], ["N", 0.8333, 0.1667, 0.1837], ["Ga", 0.0, 0.5, 0.2263], ["Ga", 0.1667, 0.8333, 0.2263], ["Ga", 0.0, 0.0, 0.2263], ["Ga", 0.1667, 0.3333, 0.2263], ["Ga", 0.3333, 0.6667, 0.2263], ["Ga", 0.3333, 0.1667, 0.2263], ["Ga", 0.5, 0.5, 0.2263], ["Ga", 0.6667, 0.8333, 0.2263], ["Ga", 0.5, 0.0, 0.2263], ["Ga", 0.6667, 0.3333, 0.2263], ["Ga", 0.8333, 0.6667, 0.2263], ["Ga", 0.8333, 0.1667, 0.2263], ["N", 0.1667, 0.6667, 0.2403], ["N", 0.3333, 1.0, 0.2403], ["N", 0.1667, 0.1667, 0.2403], ["N", 0.3333, 0.5, 0.2403], ["N", 0.5, 0.8333, 0.2403], ["N", 0.5, 0.3333, 0.2403], ["N", 0.6667, 0.6667, 0.2403], ["N", 0.8333, 1.0, 0.2403], ["N", 0.6667, 0.1667, 0.2403], ["N", 0.8333, 0.5, 0.2403], ["N", 0.0, 0.8333, 0.2403], ["N", 1.0, 0.3333, 0.2403], ["H", 0.3333, 1.0, 0.2625], ["H", 0.1667, 0.1667, 0.2625], ["H", 0.3333, 0.5, 0.2625], ["H", 0.5, 0.8333, 0.2625], ["H", 0.6667, 0.6667, 0.2625], ["H", 0.6667, 0.1667, 0.2625], ["H", 0.8333, 0.5, 0.2625], ["H", 0.0, 0.8333, 0.2625], ["H", 1.0, 0.3333, 0.2625], ["Zr", 0.2725, 0.5052, 0.6735], ["O", 0.316, 0.5418, 0.8611], ["O", 0.3497, 0.508, 0.915], ["O", 0.6349, 0.99, 0.7092], ["Zr", 0.4136, 0.2823, 0.7179], ["O", 0.0864, 0.8954, 0.8695], ["O", 0.2799, 0.9404, 0.7972], ["O", 0.9973, 0.19, 0.9104], ["O", 0.881, 0.6844, 0.9599], ["O", 0.8989, 0.8468, 0.8132], ["O", 0.202, 0.3673, 0.9603], ["Si", 0.669, 0.3455, 0.6818], ["O", 0.389, 0.1306, 0.7519], ["O", 0.0506, 0.7163, 0.829], ["Zr", 0.4647, 0.9272, 0.8172], ["O", 0.7484, 0.3026, 0.8782], ["Si", 0.0484, 0.7303, 0.746], ["O", 0.8776, 0.0098, 0.6965], ["Si", 0.4412, 0.8351, 0.671], ["O", 0.3167, 0.7203, 0.9013], ["O", 0.5187, 0.3332, 0.855], ["O", 0.3545, 0.2746, 0.8083], ["O", 0.3106, 0.0774, 0.848], ["Si", 0.4361, 0.221, 0.8304], ["O", 0.6279, 0.4366, 0.798], ["Si", 0.4973, 0.3513, 0.9488], ["O", 0.5419, 0.9508, 0.6483], ["O", 0.3225, 0.3985, 0.7048], ["O", 0.1725, 0.4433, 0.8131], ["O", 0.3472, 0.2154, 0.9591], ["Zr", 0.9698, 0.4217, 0.7373], ["O", 0.9294, 0.1042, 0.7884], ["Si", 0.3201, 0.5724, 0.8267], ["O", 0.4692, 0.5485, 0.6498], ["O", 0.4742, 0.4882, 0.9619], ["Zr", 0.717, 0.3277, 0.7877], ["O", 0.178, 0.8879, 0.7438], ["O", 0.2728, 0.089, 0.6981], ["O", 0.3219, 0.0, 0.9034], ["Zr", 0.9783, 0.1155, 0.8701], ["O", 0.7256, 0.8429, 0.6518], ["O", 0.0814, 0.6408, 0.7695], ["O", 0.5301, 0.1578, 0.8153], ["Si", 0.6528, 0.9872, 0.9465], ["O", 0.5696, 0.2217, 0.7049], ["O", 0.3001, 0.3184, 0.755], ["Zr", 0.0523, 0.5497, 0.8097], ["O", 0.8485, 0.534, 0.9125], ["O", 0.0901, 0.1154, 0.8339], ["O", 0.3245, 0.6981, 0.651], ["Si", 0.2547, 0.4312, 0.7361], ["O", 0.4539, 0.5825, 0.8115], ["Si", 0.3427, 0.5135, 0.9497], ["O", 0.4999, 0.9729, 0.9578], ["O", 0.6138, 0.9018, 0.8017], ["Zr", 0.9839, 0.67, 0.8756], ["O", 0.8429, 0.1267, 0.6497], ["Zr", 0.1267, 0.2273, 0.7937], ["Zr", 0.9776, 0.6297, 0.6747], ["Si", 0.2346, 0.0326, 0.8803], ["O", 0.0819, 0.7295, 0.9178], ["O", 0.5657, 0.4501, 0.7415], ["O", 0.6463, 0.1546, 0.7624], ["O", 0.0018, 0.5269, 0.959], ["Zr", 0.3039, 0.8503, 0.9301], ["O", 0.6641, 0.679, 0.7671], ["Zr", 0.4806, 0.4645, 0.7824], ["O", 0.8217, 0.6459, 0.6522], ["O", 0.1534, 0.8489, 0.656], ["O", 0.8274, 0.4471, 0.694], ["O", 0.1702, 0.3523, 0.6491], ["Si", 0.2515, 0.0086, 0.7682], ["O", 0.0182, 0.51, 0.8633], ["Si", 0.88, 0.3554, 0.8572], ["O", 0.1378, 0.0465, 0.7809], ["Zr", 0.094, 0.9218, 0.8224], ["O", 0.1126, 0.3629, 0.7564], ["O", 0.5341, 0.934, 0.857], ["O", 0.5757, 0.4246, 0.6821], ["O", 0.3909, 0.576, 0.7488], ["O", 0.4482, 0.86, 0.7517], ["Si", 0.383, 0.6291, 0.8904], ["O", 0.9994, 0.0006, 0.6489], ["Si", 0.8649, 0.0026, 0.6615], ["O", 0.4786, 0.7343, 0.6926], ["O", 0.8422, 0.3997, 0.8256], ["Si", 0.736, 0.5998, 0.7452], ["O", 0.3446, 0.6495, 0.962], ["O", 0.872, 0.2209, 0.7241], ["O", 0.6313, 0.3587, 0.9633], ["Si", 0.7975, 0.0549, 0.7198], ["O", 0.779, 0.1313, 0.9594], ["Zr", 0.1367, 0.1834, 0.9342], ["O", 0.6836, 0.3013, 0.6496], ["O", 0.0309, 0.0381, 0.9607], ["Si", 0.2841, 0.9936, 0.6729], ["Si", 0.6275, 0.9021, 0.8804], ["O", 0.1688, 0.4914, 0.712], ["O", 0.5499, 0.733, 0.8858], ["Zr", 0.7875, 0.9016, 0.7895], ["Zr", 0.6506, 0.6392, 0.6729], ["O", 0.3032, 0.7098, 0.8201], ["O", 0.7946, 0.4811, 0.7514], ["O", 0.3706, 0.1061, 0.6477], ["O", 0.6596, 0.8544, 0.9595], ["O", 0.6322, 0.9771, 0.9114], ["O", 0.0493, 0.6543, 0.7154], ["O", 0.2114, 0.8524, 0.9646], ["O", 0.9326, 0.2459, 0.8517], ["O", 0.7596, 0.938, 0.7459], ["O", 0.9057, 0.7357, 0.7497], ["O", 0.3671, 0.9137, 0.6888], ["Zr", 0.6667, 0.4262, 0.8849], ["Zr", 0.5147, 0.0495, 0.733], ["O", 0.1838, 0.1355, 0.8933], ["O", 0.7932, 0.6046, 0.8644], ["O", 0.9242, 0.3843, 0.7794], ["O", 0.7851, 0.9546, 0.8692], ["Zr", 0.5464, 0.77, 0.7371], ["Si", 0.9517, 0.6167, 0.9397], ["O", 0.5127, 0.3725, 0.9148], ["O", 0.0381, 0.5318, 0.6503], ["O", 0.7117, 0.6698, 0.7131]]}, "definitions": "The barrier for holes is the channel's valence edge less the insulator's, and that for electrons is the insulator's conduction edge less the channel's. By our own rule, the glass's valence edge passes over one filled level for every 20 anions, which in oxides usually puts it 0.2 to 0.7 eV under the highest, and with nitrogen can put it further. Its conduction edge passes over up to as many empty levels that are spread over fewer than ten atoms.", "run_times": ["r²SCAN and HSE06 on the channel's crystal (4 atoms): 11 s on 16 vCPUs (Intel Xeon).", "melt, quench and vibrations of the glass with PET-MAD, 6 runs (108 atoms): 3,154 to 3,234 s each on 4 vCPUs (AMD EPYC).", "r²SCAN relaxation of the glass in the DFT code, 6 runs (108 atoms): 109 to 678 s each on 16 vCPUs (AMD EPYC, Intel Xeon).", "levels of the glass in the DFT code, once with HSE06 and twice with dielectric-dependent PBE0, 6 runs (108 atoms): 219 to 726 s each on 16 vCPUs (AMD EPYC, Intel Xeon).", "melt and quench of the insulator on the channel with PET-MAD, 10 runs (291 atoms): 801 to 1,720 s each on 16 vCPUs (AMD EPYC, Intel Xeon).", "r²SCAN relaxation of the stack in the DFT code, 10 runs (381 atoms): 300 to 501 s each on 16 vCPUs (AMD EPYC, Intel Xeon)."]}